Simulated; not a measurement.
{"formula": "Sc2Au2Al", "space_group": "P4/mbm", "property": "plasma frequency and Fermi velocity", "method": {"name": "r²SCAN", "program": "The DFT code and BoltzTraP2 26.3.1", "known_error": "In our tests on 28 metals, its plasma frequencies missed the measured ones by 13% in the median and were mostly too high, most of all in the magnets Fe and FeSn, at 1.7 and 2.6 times the measured."}, "notes": ["BoltzTraP2 interpolated the bands from 1782 irreducible k-points. The sums over the Fermi surface are at 300 K, without spin–orbit coupling. The plasma frequency is Drude's, unscreened. All electrons are taken to have one mean free path λ, which isn't calculated. Correlations that make electrons heavier are left out."], "values": {"plasma_frequency_eV": 4.17, "rms_fermi_velocity_1e5_m_per_s": 4.54, "resistivity_times_mean_free_path_1e-16_ohm_m2": 13.9, "lowest_plasma_frequency_eV": 3.16, "highest_plasma_frequency_eV": 5.66, "resistivity_times_mean_free_path_along_best_axis_1e-16_ohm_m2": 8.22, "resistivity_times_mean_free_path_along_worst_axis_1e-16_ohm_m2": 21.2}, "structure": {"cell": {"a": 7.401, "c": 3.544}, "sites": [["Sc", "4g", 0.1665, 0.6665, 0], ["Au", "4h", 0.3647, 0.8647, 0.5], ["Al", "2b", 0, 0, 0.5]], "relaxed_in": "r²SCAN", "starting_structure": "a calculated one from the Alexandria database"}, "ground_state": {"method": "r²SCAN", "program": "dft", "energy_above_hull_meV_per_atom": 74, "magnetic_order": "none"}, "notes_on_the_results": {"notes": ["The plasma frequency is 3.16 eV in the ab plane and 5.66 along c, with a root mean square of 4.17. On their own k-mesh, these sums have 0.63 states per eV and atom at the Fermi level.", "The resistivity times λ is 21.2 × 10⁻¹⁶ Ω m² in the ab plane and 8.22 along c, with a harmonic mean of 13.9."]}, "run_times": {"this_property": ["r²SCAN single point with band energies (10 atoms, 224 k-points, bands at 54 k-points): 12 s on 4 vCPUs (AMD EPYC).", "r²SCAN single point with band energies, 9 runs (10 atoms, 224 k-points): from 8 s (bands at 120 k-points) to 20 s (bands at 891 k-points) on 16 vCPUs (AMD EPYC), summing to 1.9 min.", "BoltzTraP2, band interpolation and Boltzmann transport, 5 runs (10 atoms): from 5 s (8 bands, 120 irreducible k-points) to 25 s (9 bands, 1,782 irreducible k-points) on 4 vCPUs (Intel Xeon), summing to 52 s.", "Together these used 35 vCPU-minutes."]}}